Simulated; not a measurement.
{"formula": "Cs3TlCo2F8", "space_group": "P-3m1", "property": "effective masses", "method": {"name": "r²SCAN+U without spin–orbit coupling or phonons, as the bare bands' conductivity masses, averaged over each edge's carriers at 300 K", "program": "The DFT code and BoltzTraP2 26.3.1"}, "notes": ["A carrier's mass is the harmonic mean over directions.", "The distance to the next band is the least at one k-point, among the states within 0.1 eV of the edge.", "Spin–orbit coupling on its heavy atoms can change the masses markedly.", "The moments are held in their order, which a real crystal may have lost at 300 K. Another order, even of nearly the same energy, can halve or double a heavy mass.", "Values are capped at 50 mₑ. A heavier mass is only rough, and the interpolation's noise can make it far too light.", "These masses can depend strongly on the U, and with the same U two codes differed by a quarter in one of our tests. Real carriers in such a crystal may hop as small polarons, which are left out.", "The remaining notes are on the crystal's structure and ground state.", "In our tests on five chlorides and bromides, the gap in r²SCAN with a U was up to 1.5 eV too narrow. We have tested no fluoride, whose gap may be several eV too narrow.", "r²SCAN+U can choose the wrong magnetic order, or give one to a crystal that really has none."], "caution": "Some of these results are doubtful; see the notes after them.", "values": {"electron_mass_mₑ": 8.2, "electron_masses_by_direction_mₑ": {"in the ab plane": 7.3, "along c": 11}, "electron_density_of_states_mass_mₑ": 4.6, "effective_density_of_conduction_states_at_300_K_per_cm3": 2.5e+20, "conduction_bottom_at": "A", "distance_to_the_next_conduction_band_of_its_spin_eV": 0.29, "hole_mass_mₑ": "over 50", "hole_masses_by_direction_mₑ": {"in the ab plane": "over 50", "along c": "over 50"}, "hole_density_of_states_mass_mₑ": 43, "effective_density_of_valence_states_at_300_K_per_cm3": 7e+21, "valence_top_at": "L", "distance_to_the_next_valence_band_of_its_spin_eV": 0.0}, "structure": {"cell": {"a": 6.461, "c": 8.469}, "sites": [["Cs", "1a", 0, 0, 0], ["Cs", "2d", "1/3", "2/3", 0.3538], ["Tl", "1b", 0, 0, 0.5], ["Co", "2d", "1/3", "2/3", 0.806], ["F", "2d", "1/3", "2/3", 0.0279], ["F", "6i", 0.1779, 0.8221, 0.7076]], "relaxed_in": "r²SCAN+U (U = 2.3 eV on Co)", "starting_structure": "a calculated one from the Alexandria database"}, "ground_state": {"method": "r²SCAN+U", "program": "dft", "energy_above_hull_meV_per_atom": 86, "magnetic_order": "antiferromagnetic"}, "notes_on_the_results": {"notes": ["Holes, whose edge lies at L: 380 mₑ in the ab plane and 670 along c, with a harmonic mean of 440. Their density-of-states mass, with all bands and valleys, is 42.5 mₑ. At the edge's own wavevector, the next band of its spin lies 0.03 eV lower. Among the states within 0.1 eV of the edge, that vertical distance falls to zero."], "on_the_method": {"known_error": "We have no test on magnets or on bands as narrow as its electrons' and holes', whose masses depend strongly on the functional and the U, and whose real carriers often hop as small polarons."}}, "run_times": {"this_property": ["r²SCAN+U single point with band energies, 4 runs (14 atoms, 144 k-points, spin-polarised): from 26 s (bands at 31 k-points) to 2.3 min (bands at 320 k-points) on 16 vCPUs (Intel Xeon), summing to 4.8 min.", "BoltzTraP2, band interpolation and Boltzmann transport (14 atoms, 10 bands, 58 irreducible k-points): 4 s on 4 vCPUs (AMD EPYC).", "Together these used 77 vCPU-minutes."]}}